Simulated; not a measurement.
{"property": "the formation energy and dipole of a step, from a vicinal face", "crystal": "WSi₂, in the C11b structure", "terrace": "(110)", "step": "the step along [1-11]", "vicinal_face": "(4 3 -1)", "PBEsol_sizes_ang": {"terraces' width": 13.72, "step's period": 4.52, "step's height": 2.27}, "series": ["The step along [1-11] on WSi₂(110), by the terraces' width", "The step along [1-11] between (110) terraces, on the (4 3 -1) faces of C11b crystals, by the crystal"], "method": "Plane-wave PAW DFT in VASP 6.6.1, in r²SCAN+rVV10, PBEsol, RPBE and LDA, with the datasets Si and W_sv (made for PBE), a cutoff of 400 eV and 0.3 eV of first-order Methfessel–Paxton smearing, from which the energies are extrapolated to none. In rVV10, b is 11.95. PBEsol relaxed the atoms, keeping their symmetry, until no force passed 0.009 eV/Å, with rough real-space projectors and 14 k-points in the whole zone. Each method's energy is a single point on that structure, stretched to the method's own bulk lattice, on 64 k-points in PBEsol and as dense a mesh in the others. Each slab's energy includes a small correction for the truncation of its Ewald sum. The runs have no spin. There is no spin–orbit, zero-point or thermal term. No reconstruction was tried, though some real faces and edges have one.", "definitions": "A vicinal face is a regular staircase of terraces and steps, each one layer high. The step's energy is the face's energy less that of its terraces, for each period or length of step, so it includes the steps' interaction at this spacing. The terraces' part is read from a straight line through the energies of relaxed flat slabs of 4 to 11 layers, whose single points have 625 k-points, at as many W atoms for the area projected on the terrace. That fit, and the mean that gives the terrace's work function, weight the thicker slabs more. The edge can end at different rows of atoms, and 3 such endings are given, from the lowest in PBEsol up. No edge with partly filled rows or swapped atoms was tried. An edge with more or less Si has an energy that depends on the chemical potentials. It's given midway between the limits that the pure elements set at 0 K, and at each limit, though other compounds may narrow that range. The dipole is the fall in the work function from the flat terrace's, times the face's area for each period of step and the vacuum's permittivity, and is positive with its positive end outward. Each slab was cut from the bulk crystal with a centre of inversion, so that its two faces are alike, and no atom is held. Lengths are in Å, and atoms are listed from the outermost in. Neighbours are those within 3.13 Å as cut. An atom's move and the mean change in its distances to them are from the slab as cut. Its d centre is the mean energy of its filled d states, relative to the Fermi level.", "known_errors": "This method missed our check against 13 measured step energies, some of which are free energies at high temperature. r²SCAN+rVV10's median error was 17% (PBEsol 11%, LDA 14%, RPBE 41%), within our mark of 20%, but only 61% of clearly different pairs came in the right order, where we asked for 80%. Its eight values on Cu, Ag, Pt and Pb were all within 20%, and two on TiN(100) within 31%. On Nb(110) it was five times the measured value, whose surface probably held oxygen. Its dipoles were 28% under the measured one on Cu(111), and 76% under on Pt(111). In PBEsol tests, steps' energies on Cu(111), Cu(100), Ru(0001), Mo(110) and Ir(111) stayed within ±1.5% in slabs 16 to 24 Å thick. Al's were up to 17% higher at 18 Å than at 24 Å with a denser k-mesh and wider smearing, and their dipoles were up to 3.5 times as large, or of the other sign. From 24 to 36 Å, four of Al's then stayed within ±3%, though their dipoles still moved by 10 to 28%. One on Ir(110) varied by ±9% from 18 to 30 Å, one on Pb(100) by ±10% from 18 to 24 Å, and one on Pb(111) by ±13% from 18 to 36 Å. On wide terraces of Cu and Ag, a k-mesh 1.7 times as dense each way moved them by 1 to 3%. Relaxing in each method moved those on Cu, Ru, Mo and TiN(100) by at most 0.5%. None of 13 steps found a lower structure when shaken in a cell twice as long.", "endings": [{"ending": "the first, in which the atom with fewest neighbours is Si, with 5, and each period has no excess of either element", "step_energy_meV_per_period": {"r²SCAN+rVV10": 402, "PBEsol": 454, "RPBE": 288, "LDA": 470}, "step_energy_meV_per_ang": {"r²SCAN+rVV10": 89.1, "PBEsol": 100.5, "RPBE": 63.0, "LDA": 104.4}, "agreement": "The methods agree on its sign, and their range is 45% of their mean.", "changes_in_PBEsol's_energy_per_period_in_numerical_checks": {"a slab about 13 Å thick in place of 18": "+17 meV (4%)", "a k-mesh about 1.25 times as coarse each way": "+1 meV (0%)", "the two flat slabs of the nearest thicknesses in place of the line through all": "-19 meV (4%)"}, "trial_with_spin": "In r²SCAN+rVV10, on the relaxation's k-mesh and begun with 1 μB on each transition-metal atom, the thinner slab kept no moment over 0.05 μB.", "vicinal_face's_surface_energy_J_per_m2": {"r²SCAN+rVV10": 2.78, "PBEsol": 2.638, "RPBE": 2.175, "LDA": 2.699}, "vicinal_face's_work_function_eV": {"r²SCAN+rVV10": 4.44, "PBEsol": 4.47, "RPBE": 4.28, "LDA": 4.64}, "step_dipole_debye_per_period": {"r²SCAN+rVV10": -0.246, "PBEsol": -0.159, "RPBE": -0.195, "LDA": -0.146}, "change_in_PBEsol's_dipole_on_the_thinner_slab": "-0.020 debye (12%)", "in_PBEsol": {"missing_neighbours_per_period_beyond_the_terraces'": 4.0, "fall_in_the_step's_energy_by_relaxation_meV_per_period": 92, "slab": {"face": "(4 3 -1)", "atoms": {"Si": 56, "W": 28}, "thickness_in_the_terrace's_layers": 8.0, "cell_ang": [[4.519, 0.0, 0.0], [-1.083, 13.909, 0.0], [0.0, 0.0, 29.7]], "upper_face's_atoms_that_lack_neighbours": ["Si at 2.25 11.59 23.67; 5 neighbours; moved by -0.06 -0.20 -0.01; bonds -2.2%", "W at -0.02 10.50 23.33; 7 neighbours; moved by -0.06 +0.00 -0.14; bonds -2.3%; d centre -2.32 eV", "Si at 2.29 9.15 23.24; 8 neighbours; moved by -0.01 -0.06 -0.02; bonds -1.0%", "Si at -0.01 7.96 23.05; 8 neighbours; moved by -0.04 +0.04 +0.00; bonds +0.0%", "W at 2.28 6.65 22.70; 8 neighbours; moved by -0.01 +0.02 -0.14; bonds -1.2%; d centre -2.37 eV", "Si at 0.05 5.31 22.63; 8 neighbours; moved by +0.03 -0.03 +0.01; bonds +0.4%", "Si at 2.23 4.07 22.45; 8 neighbours; moved by -0.04 +0.02 +0.04; bonds +0.4%", "W at 0.01 2.78 22.07; 8 neighbours; moved by +0.00 +0.02 -0.13; bonds -1.3%; d centre -2.36 eV", "Si at 2.30 1.47 22.03; 8 neighbours; moved by +0.03 -0.01 +0.05; bonds +0.5%", "Si at -0.04 0.22 21.83; 8 neighbours; moved by -0.04 +0.04 +0.06; bonds +0.3%", "W at 1.17 12.79 21.54; 9 neighbours; moved by -0.01 -0.01 -0.01; bonds +0.0%; d centre -2.63 eV"]}}}, {"ending": "the second, in which the atom with fewest neighbours is Si, with 5, and each period has 1 more Si atom than the crystal and its terraces would have", "step_energy_meV_per_period": {"r²SCAN+rVV10": 582, "PBEsol": 502, "RPBE": 425, "LDA": 531}, "step_energy_meV_per_ang": {"r²SCAN+rVV10": 129.0, "PBEsol": 111.2, "RPBE": 93.1, "LDA": 117.8}, "agreement": "The methods agree on its sign, and their range is 31% of their mean.", "step_energy_at_the_W-rich_limit_meV_per_period": {"r²SCAN+rVV10": 829, "PBEsol": 838, "RPBE": 656, "LDA": 855}, "step_energy_at_the_Si-rich_limit_meV_per_period": {"r²SCAN+rVV10": 335, "PBEsol": 167, "RPBE": 194, "LDA": 206}, "changes_in_PBEsol's_energy_per_period_in_numerical_checks": {"a slab about 13 Å thick in place of 18": "+0 meV (0%)", "a k-mesh about 1.25 times as coarse each way": "+1 meV (0%)", "the two flat slabs of the nearest thicknesses in place of the line through all": "-21 meV (4%)"}, "trial_with_spin": "In r²SCAN+rVV10, on the relaxation's k-mesh and begun with 1 μB on each transition-metal atom, the thinner slab kept no moment over 0.05 μB.", "vicinal_face's_surface_energy_J_per_m2": {"r²SCAN+rVV10": 2.826, "PBEsol": 2.65, "RPBE": 2.209, "LDA": 2.714}, "vicinal_face's_work_function_eV": {"r²SCAN+rVV10": 4.66, "PBEsol": 4.66, "RPBE": 4.48, "LDA": 4.82}, "step_dipole_debye_per_period": {"r²SCAN+rVV10": -0.605, "PBEsol": -0.463, "RPBE": -0.536, "LDA": -0.434}, "change_in_PBEsol's_dipole_on_the_thinner_slab": "-0.030 debye (7%)", "in_PBEsol": {"missing_neighbours_per_period_beyond_the_terraces'": 4.0, "fall_in_the_step's_energy_by_relaxation_meV_per_period": 80, "slab": {"face": "(4 3 -1)", "atoms": {"Si": 56, "W": 27}, "thickness_in_the_terrace's_layers": 7.7, "cell_ang": [[4.519, 0.0, 0.0], [-1.083, 13.909, 0.0], [0.0, 0.0, 29.5]], "upper_face's_atoms_that_lack_neighbours": ["Si at 1.30 11.07 23.62; 5 neighbours; moved by +0.12 -0.07 +0.14; bonds +1.4%", "Si at 3.38 9.79 23.25; 7 neighbours; moved by -0.05 -0.06 -0.02; bonds -0.1%", "W at 1.13 8.54 22.90; 8 neighbours; moved by -0.03 -0.03 -0.15; bonds -1.3%; d centre -2.45 eV", "Si at 3.41 7.22 22.82; 8 neighbours; moved by -0.01 -0.05 -0.02; bonds -0.3%", "Si at 1.11 5.98 22.63; 8 neighbours; moved by -0.05 -0.01 +0.00; bonds +0.0%", "W at 3.40 4.71 22.27; 8 neighbours; moved by -0.01 +0.01 -0.14; bonds -1.3%; d centre -2.38 eV", "Si at 1.17 3.37 22.21; 8 neighbours; moved by +0.02 -0.03 +0.01; bonds +0.3%", "Si at 3.37 2.13 22.01; 8 neighbours; moved by -0.03 +0.02 +0.02; bonds +0.2%", "W at 1.14 0.84 21.65; 8 neighbours; moved by +0.00 +0.02 -0.13; bonds -1.5%; d centre -2.39 eV", "Si at 2.34 13.45 21.60; 8 neighbours; moved by +0.03 +0.00 +0.04; bonds +0.1%", "Si at 0.03 12.21 21.55; 9 neighbours; moved by -0.01 +0.05 +0.20; bonds +1.8%"]}}}, {"ending": "the third, in which the atom with fewest neighbours is W, with 5, and each period has 1 fewer Si atom than the crystal and its terraces would have", "step_energy_meV_per_period": {"r²SCAN+rVV10": 1877, "PBEsol": 1938, "RPBE": 1629, "LDA": 1962}, "step_energy_meV_per_ang": {"r²SCAN+rVV10": 416.1, "PBEsol": 429.0, "RPBE": 356.9, "LDA": 435.7}, "agreement": "The methods agree on its sign, and their range is 18% of their mean.", "step_energy_at_the_W-rich_limit_meV_per_period": {"r²SCAN+rVV10": 1631, "PBEsol": 1603, "RPBE": 1398, "LDA": 1638}, "step_energy_at_the_Si-rich_limit_meV_per_period": {"r²SCAN+rVV10": 2124, "PBEsol": 2274, "RPBE": 1860, "LDA": 2286}, "changes_in_PBEsol's_energy_per_period_in_numerical_checks": {"a slab about 13 Å thick in place of 18": "+11 meV (1%)", "a k-mesh about 1.25 times as coarse each way": "+0 meV (0%)", "the two flat slabs of the nearest thicknesses in place of the line through all": "-19 meV (1%)"}, "trial_with_spin": "In r²SCAN+rVV10, on the relaxation's k-mesh and begun with 1 μB on each transition-metal atom, the thinner slab kept no moment over 0.05 μB.", "vicinal_face's_surface_energy_J_per_m2": {"r²SCAN+rVV10": 3.156, "PBEsol": 3.016, "RPBE": 2.51, "LDA": 3.082}, "vicinal_face's_work_function_eV": {"r²SCAN+rVV10": 4.08, "PBEsol": 4.16, "RPBE": 3.95, "LDA": 4.36}, "step_dipole_debye_per_period": {"r²SCAN+rVV10": 0.361, "PBEsol": 0.368, "RPBE": 0.38, "LDA": 0.333}, "change_in_PBEsol's_dipole_on_the_thinner_slab": "-0.033 debye (9%)", "in_PBEsol": {"missing_neighbours_per_period_beyond_the_terraces'": 4.0, "fall_in_the_step's_energy_by_relaxation_meV_per_period": 202, "slab": {"face": "(4 3 -1)", "atoms": {"W": 28, "Si": 54}, "thickness_in_the_terrace's_layers": 8.0, "cell_ang": [[4.519, 0.0, 0.0], [-1.083, 13.909, 0.0], [0.0, 0.0, 29.2]], "upper_face's_atoms_that_lack_neighbours": ["W at 0.06 10.50 23.01; 5 neighbours; moved by +0.02 +0.00 -0.21; bonds -3.7%; d centre -2.05 eV", "Si at 2.30 9.28 22.97; 7 neighbours; moved by +0.01 +0.07 -0.04; bonds -0.1%", "Si at 0.02 7.95 22.77; 8 neighbours; moved by -0.01 +0.03 -0.03; bonds +0.1%", "W at 2.30 6.69 22.45; 8 neighbours; moved by +0.01 +0.06 -0.14; bonds -0.8%; d centre -2.33 eV", "Si at 0.06 5.33 22.40; 8 neighbours; moved by +0.04 -0.01 +0.03; bonds +0.5%", "Si at 2.23 4.09 22.19; 8 neighbours; moved by -0.04 +0.04 +0.04; bonds +0.7%", "W at 0.01 2.78 21.83; 8 neighbours; moved by -0.01 +0.02 -0.11; bonds -0.7%; d centre -2.31 eV", "Si at 2.29 1.42 21.78; 8 neighbours; moved by +0.03 -0.05 +0.04; bonds +0.7%", "Si at -0.05 0.19 21.63; 8 neighbours; moved by -0.05 +0.01 +0.11; bonds +0.7%", "W at 1.15 12.77 21.27; 8 neighbours; moved by -0.02 -0.03 -0.04; bonds -0.7%; d centre -2.43 eV", "Si at 3.38 11.52 21.13; 9 neighbours; moved by -0.05 +0.01 +0.04; bonds -0.3%"]}}}], "terrace's_surface_energy_J_per_m2": {"r²SCAN+rVV10": 2.713, "PBEsol": 2.556, "RPBE": 2.132, "LDA": 2.613}, "terrace's_work_function_eV": {"r²SCAN+rVV10": 4.3, "PBEsol": 4.38, "RPBE": 4.17, "LDA": 4.56}, "crystal's_formation_energy_eV_per_formula_unit": {"r²SCAN+rVV10": -0.99, "PBEsol": -1.34, "RPBE": -0.92, "LDA": -1.3}, "bulk_lattices_ang": {"r²SCAN+rVV10": {"a": 3.209, "c": 7.799}, "PBEsol": {"a": 3.204, "c": 7.819}, "RPBE": {"a": 3.242, "c": 7.893}, "LDA": {"a": 3.194, "c": 7.792}}, "run_times": ["r²SCAN+rVV10 fit of a bulk lattice, in VASP, 3 runs (1 to 3 atoms): 93 to 1,597 s each on 16 vCPUs (AMD EPYC, Intel Xeon).", "PBEsol fit of a bulk lattice, in VASP, 3 runs (1 to 3 atoms): 35 to 336 s each on 16 vCPUs (AMD EPYC).", "RPBE fit of a bulk lattice, in VASP, 3 runs (1 to 3 atoms): 32 to 430 s each on 16 vCPUs (AMD EPYC).", "LDA fit of a bulk lattice, in VASP, 3 runs (1 to 3 atoms): 31 to 586 s each on 16 vCPUs (AMD EPYC, Intel Xeon).", "PBEsol relaxation of a slab, in VASP, 7 runs (33 to 84 atoms): 738 to 1,612 s each on 32 vCPUs (AMD EPYC, Intel Xeon).", "r²SCAN+rVV10 single point of a slab, in VASP, 7 runs (33 to 84 atoms): 601 to 9,659 s each on 32 vCPUs (AMD EPYC).", "PBEsol relaxation of a slab, in VASP, 7 runs (12 to 30 atoms): 367 to 2,693 s each on 16 vCPUs (AMD EPYC).", "r²SCAN+rVV10 single point of a slab, in VASP, 7 runs (12 to 30 atoms): 937 to 8,452 s each on 16 vCPUs (AMD EPYC, Intel Xeon).", "PBEsol single point of a slab, in VASP, 10 runs (33 to 84 atoms): 1,732 to 4,347 s each on 32 vCPUs (AMD EPYC).", "PBEsol single point of a slab, in VASP, 7 runs (12 to 30 atoms): 338 to 1,881 s each on 16 vCPUs (AMD EPYC).", "RPBE single point of a slab, in VASP, 4 runs (33 to 84 atoms): 1,084 to 5,377 s each on 32 vCPUs (AMD EPYC, Intel Xeon).", "RPBE single point of a slab, in VASP, 7 runs (12 to 30 atoms): 368 to 2,678 s each on 16 vCPUs (AMD EPYC, Intel Xeon).", "LDA single point of a slab, in VASP, 4 runs (33 to 84 atoms): 1,688 to 4,554 s each on 32 vCPUs (AMD EPYC, Intel Xeon).", "LDA single point of a slab, in VASP, 7 runs (12 to 30 atoms): 410 to 2,634 s each on 16 vCPUs (AMD EPYC)."]}